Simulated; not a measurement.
{"formula": "YCoB5O10", "space_group": "P2_1/c", "property": "electric field gradients and quadrupole couplings", "method": {"name": "r²SCAN+U (U = 2.3 eV on Co)", "program": "dft", "known_error": "In our tests on 74 crystals, none a known magnet or with a U, 83 quadrupole couplings lay typically 10% from the measured ones, but small ones can be far off, and in four salts with nearly degenerate d orbitals Fe's Mössbauer splittings were mostly 1.6 to 3 times too large."}, "notes": ["The gradients are for atoms at rest. Vzz is the tensor's principal value of largest size. A coupling is the size of eQVzz/h, for the isotope's tabulated quadrupole moment Q (Stone, IAEA, INDC(NDS)-0833, 2021). A site's number counts its element's sites in the structure's order.", "The gradients are those of the magnetic state, whose order, uneven filling of the orbitals or slight distortion can give a site a gradient or an asymmetry that the structure's symmetry forbids. Where it makes a site's atoms differ, the largest is given. An NQR line leaves out the hyperfine field of that order, which would split it.", "The remaining notes are on the crystal's structure and ground state.", "In our tests on oxides, the gap in r²SCAN with a U missed measured ones by 0.5 eV on average, and was about as often too wide as too narrow.", "r²SCAN+U can choose the wrong magnetic order, or give one to a crystal that really has none."], "caution": "Some of these results are doubtful; see the notes after them.", "structure": {"cell": {"a": 8.539, "b": 7.595, "c": 12.262, "beta": 130.3}, "sites": [["Y", "4e", 0.0564, 0.1846, 0.2405], ["Co", "4e", 0.4697, 0.5958, 0.8701], ["B", "4e", 0.085, 0.6745, 0.6035], ["B", "4e", 0.1511, 0.6006, 0.9919], ["B", "4e", 0.278, 0.0322, 0.0558], ["B", "4e", 0.3392, 0.5742, 0.2547], ["B", "4e", 0.4769, 0.1878, 0.9107], ["O", "4e", 0.0247, 0.7301, 0.9784], ["O", "4e", 0.0964, 0.1098, 0.9195], ["O", "4e", 0.1135, 0.5531, 0.8715], ["O", "4e", 0.1929, 0.7069, 0.2287], ["O", "4e", 0.2302, 0.5277, 0.6474], ["O", "4e", 0.3126, 0.0911, 0.8013], ["O", "4e", 0.3076, 0.5328, 0.1231], ["O", "4e", 0.3281, 0.6255, 0.5097], ["O", "4e", 0.4216, 0.1519, 0.4279], ["O", "4e", 0.4554, 0.1483, 0.1387]], "relaxed_in": "r²SCAN+U (U = 2.3 eV on Co)", "starting_structure": "a measured one from the Crystallography Open Database"}, "values": {"sites": {"Y": {"Vzz_1e21_V_per_m2": -12.3, "asymmetry": 0.49}, "Co": {"Vzz_1e21_V_per_m2": 7.19, "asymmetry": 0.72, "isotope": "59Co", "quadrupole_coupling_size_MHz": 73.0, "highest_NQR_line_MHz": 14.8}, "B1": {"Vzz_1e21_V_per_m2": 0.22, "asymmetry": 0.53, "Vzz_axis": "at 43° to its shortest bond (to O)", "isotope": "11B", "quadrupole_coupling_size_MHz": 0.213, "highest_NQR_line_MHz": 0.111}, "B2": {"Vzz_1e21_V_per_m2": 2.53, "asymmetry": 0.34, "Vzz_axis": "at 88° to its shortest bond (to O)", "isotope": "11B", "quadrupole_coupling_size_MHz": 2.48, "highest_NQR_line_MHz": 1.27}, "B3": {"Vzz_1e21_V_per_m2": -0.32, "asymmetry": 0.55, "Vzz_axis": "at 22° to its shortest bond (to O)", "isotope": "11B", "quadrupole_coupling_size_MHz": 0.314, "highest_NQR_line_MHz": 0.165}, "B4": {"Vzz_1e21_V_per_m2": 0.31, "asymmetry": 0.35, "Vzz_axis": "at 79° to its shortest bond (to O)", "isotope": "11B", "quadrupole_coupling_size_MHz": 0.304, "highest_NQR_line_MHz": 0.155}, "B5": {"Vzz_1e21_V_per_m2": 2.62, "asymmetry": 0.18, "Vzz_axis": "at 90° to its shortest bond (to O)", "isotope": "11B", "quadrupole_coupling_size_MHz": 2.57, "highest_NQR_line_MHz": 1.29}, "O1": {"Vzz_1e21_V_per_m2": 8.26, "asymmetry": 0.44, "isotope": "17O", "quadrupole_coupling_size_MHz": 5.11, "highest_NQR_line_MHz": 1.48}, "O2": {"Vzz_1e21_V_per_m2": 8.31, "asymmetry": 0.59, "isotope": "17O", "quadrupole_coupling_size_MHz": 5.14, "highest_NQR_line_MHz": 1.46}, "O3": {"Vzz_1e21_V_per_m2": -5.39, "asymmetry": 1.0, "isotope": "17O", "quadrupole_coupling_size_MHz": 3.34, "highest_NQR_line_MHz": 0.883}, "O4": {"Vzz_1e21_V_per_m2": 7.96, "asymmetry": 0.7, "isotope": "17O", "quadrupole_coupling_size_MHz": 4.93, "highest_NQR_line_MHz": 1.37}, "O5": {"Vzz_1e21_V_per_m2": -7.96, "asymmetry": 0.89, "isotope": "17O", "quadrupole_coupling_size_MHz": 4.93, "highest_NQR_line_MHz": 1.33}, "O6": {"Vzz_1e21_V_per_m2": 7.57, "asymmetry": 0.48, "isotope": "17O", "quadrupole_coupling_size_MHz": 4.69, "highest_NQR_line_MHz": 1.35}, "O7": {"Vzz_1e21_V_per_m2": -7.41, "asymmetry": 0.98, "isotope": "17O", "quadrupole_coupling_size_MHz": 4.59, "highest_NQR_line_MHz": 1.22}, "O8": {"Vzz_1e21_V_per_m2": 8.23, "asymmetry": 0.43, "isotope": "17O", "quadrupole_coupling_size_MHz": 5.1, "highest_NQR_line_MHz": 1.48}, "O9": {"Vzz_1e21_V_per_m2": -5.19, "asymmetry": 0.69, "isotope": "17O", "quadrupole_coupling_size_MHz": 3.21, "highest_NQR_line_MHz": 0.895}, "O10": {"Vzz_1e21_V_per_m2": -9.91, "asymmetry": 0.7, "isotope": "17O", "quadrupole_coupling_size_MHz": 6.13, "highest_NQR_line_MHz": 1.71}}}, "ground_state": {"method": "r²SCAN+U", "program": "dft", "energy_above_hull_meV_per_atom": 0, "magnetic_order": "ferromagnetic", "kind_of_order_is_decided_in_this_method": false}, "notes_on_the_results": {"notes": ["By Löwdin's projections, B2's p orbital along the axis of Vzz holds 0.53 electrons, and the two across it 0.63 each on average; B3's p orbital along the axis of Vzz holds 0.59 electrons, and the two across it 0.58 each on average; B5's p orbital along the axis of Vzz holds 0.52 electrons, and the two across it 0.63 each on average. These counts move charge from anions to cations, so they compare only between sites with like neighbours, and to about 0.03 electron. In our tests an imbalance of under 0.2 electron followed the gradient poorly.", "Where the asymmetry is near 1, Vzz's sign and axis say little.", "The remaining notes are on the crystal's structure and ground state.", "The magnetic order is undecided, since the lowest states are too close to rank with confidence.", "The electrons with a U may settle in several states, and this is the lowest that a search found in this cell."]}, "run_times": {"this_property": ["r²SCAN+U single point with electric field gradients (68 atoms, 75 k-points, spin-polarised): 2.2 min on 16 vCPUs (AMD EPYC).", "r²SCAN+U single point (68 atoms, 75 k-points, spin-polarised): 2.8 min on 16 vCPUs (AMD EPYC).", "Together these used 79 vCPU-minutes."]}}